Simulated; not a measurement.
{"formula": "YRuAl", "space_group": "Pbcm", "property": "plasma frequency and Fermi velocity", "method": {"name": "r²SCAN", "program": "The DFT code and BoltzTraP2 26.3.1", "known_error": "In our tests on 28 metals, its plasma frequencies missed the measured ones by 13% in the median and were mostly too high, most of all in the magnets Fe and FeSn, at 1.7 and 2.6 times the measured."}, "notes": ["BoltzTraP2 interpolated the bands from 2691 irreducible k-points. The sums over the Fermi surface are at 300 K, without spin–orbit coupling. The plasma frequency is Drude's, unscreened. All electrons are taken to have one mean free path λ, which isn't calculated. Correlations that make electrons heavier are left out."], "values": {"plasma_frequency_eV": 2.72, "rms_fermi_velocity_1e5_m_per_s": 2.93, "resistivity_times_mean_free_path_1e-16_ohm_m2": 20.8, "lowest_plasma_frequency_eV": 2.24, "highest_plasma_frequency_eV": 3.16, "resistivity_times_mean_free_path_along_best_axis_1e-16_ohm_m2": 16.6, "resistivity_times_mean_free_path_along_worst_axis_1e-16_ohm_m2": 28.4}, "structure": {"cell": {"a": 5.425, "b": 7.562, "c": 5.695}, "sites": [["Y", "4d", 0.1403, 0.0992, 0.25], ["Ru", "4d", 0.3645, 0.4798, 0.25], ["Al", "4c", 0.6123, 0.25, 0]], "relaxed_in": "r²SCAN", "starting_structure": "a calculated one from the Alexandria database"}, "ground_state": {"method": "r²SCAN", "program": "dft", "energy_above_hull_meV_per_atom": 19, "magnetic_order": "none"}, "notes_on_the_results": {"notes": ["The plasma frequency is 3.16 eV along b, 2.68 along c and 2.24 along a, with a root mean square of 2.72. On their own k-mesh, these sums have 0.64 states per eV and atom at the Fermi level.", "The resistivity times λ is 16.6 × 10⁻¹⁶ Ω m² along b, 20.6 along c and 28.4 along a, with a harmonic mean of 20.8.", "The remaining notes are on the crystal's structure and ground state.", "Another structure of this formula, one from OQMD in space group Pnma, lies 10 meV per atom below the crystal."]}, "run_times": {"this_property": ["r²SCAN single point with band energies, 10 runs (12 atoms, 200 k-points): from 7 s (bands at 70 k-points) to 53 s (bands at 1,345 k-points) on 16 vCPUs, summing to 3.4 min.", "BoltzTraP2, band interpolation and Boltzmann transport, 5 runs (12 atoms): from 3 s (8 bands, 70 irreducible k-points) to 42 s (8 bands, 2,691 irreducible k-points) on 4 vCPUs (Intel Xeon), summing to 58 s.", "Together these used 59 vCPU-minutes."]}}